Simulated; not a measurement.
{"formula": "RbAtCl4", "space_group": "I4/mcm", "property": "refractive index and optical absorption", "method": {"name": "r²SCAN+rVV10 by independent particles, moved to HSE06's gap, without excitons, local fields, phonons or spin–orbit coupling", "program": "dft", "known_error": "In our tests on 54 crystals with direct gaps over 1.2 eV, it missed the refractive index measured below the gap by 3% on average, while Abbe numbers were about a quarter too high, and absorption near the edge was often only half the measured."}, "notes": ["If p, d or f levels of At form a band edge, spin–orbit coupling mixes them, which can brighten a weak or forbidden transition, though not one that parity forbids, and can shrink the spread between polarisations.", "The onsets rest on HSE06's gap, which is too narrow in such halides, and leave out excitons, which lower a real edge and so take back part of that error. In our tests on five, that gap lay from 1.5 eV under the measured edge of absorption to 0.3 above it.", "Coordinates of k are in the reciprocal axes of the conventional cell.", "The remaining notes are on the crystal's structure and ground state.", "Nearly all the compounds of At from which the hull is built are copies of like elements' compounds, so a missing competing phase is likelier than usual.", "Spin–orbit coupling, left out unless a result names it, is strong in At. In our r²SCAN tests it raised four astatides' formation energies by 0.2 eV per At atom, lowered KAtF₄'s by as much, and narrowed the astatides' gaps by up to 0.9 eV.", "The gap of a halide in r²SCAN+rVV10 is typically 25 to 35% too narrow, by our tests."], "caution": "Some of these results are doubtful; see the notes after them.", "structure": {"cell": {"a": 7.653, "c": 13.932}, "sites": [["Rb", "4a", 0, 0, 0.25], ["At", "4d", 0, 0.5, 0], ["Cl", "16l", 0.1704, 0.6704, 0.1299]], "relaxed_in": "r²SCAN+rVV10", "starting_structure": "a guess, made by putting other elements into another crystal's structure, with its cell estimated from like compounds, by learned potentials and a fit to DFT's volumes"}, "values": {"refractive_index_at_long_wavelengths": 1.91, "electronic_permittivity": 3.66, "refractive_index_at_589_nm": 1.99, "refractive_index_at_589_nm_by_polarisation": {"across c": 1.9, "along c": 2.16}, "birefringence_at_long_wavelengths": 0.214, "birefringence_at_589_nm": 0.251, "abbe_number": 15, "onset_of_direct_absorption_at_1_per_μm_eV": 3.57, "onset_above_band_gap_eV": 0.22, "onset_of_direct_absorption_at_10_per_μm_eV": 4.47, "direct_absorption_at_589_nm_per_μm": 0, "efficiency_of_an_ideal_solar_cell_0.5_μm_thick_by_direct_absorption_percent": 0.7}, "ground_state": {"method": "r²SCAN+rVV10", "program": "dft", "energy_above_hull_meV_per_atom": 0, "magnetic_order": "none"}, "notes_on_the_results": {"notes": ["Every transition is moved up by 0.77 eV, which makes the least direct gap 3.39 eV, as in HSE06. The band gap in HSE06 is 3.36 eV, and without phonons nothing is absorbed between the two.", "The transition across r²SCAN+rVV10's least direct gap, at the zone-boundary point k = (0, 0, 1), is forbidden or nearly so: its Kane energy 2|p|²/m is under 0.01 eV. The first transition at that point whose mean Kane energy is 1 eV or more lies 1.00 eV higher.", "Some polarisation reaches 1 per μm at 3.55 eV, but from 3.68 to 4.01 eV none does, and only at 4.35 eV do they all. By axis, it is first reached at 3.55 eV across c and 4.35 eV along c. In between, the strongest absorption falls back to 0.02 per μm, at 4.20 eV.", "Up to 10 eV, the mean ε₂, smoothed by 0.1 eV, has a peak of 9.4 at 4.9 eV.", "Spin–orbit coupling, which is left out, widens the least direct gap by 0.12 eV, and may move the onsets by as much.", "A weaker band lies below the main absorption, and the onset at 1 per μm may be either's."]}, "run_times": {"this_property": ["HSE06 single point with band energies (12 atoms, 3×3×3 k-mesh, bands at 6 k-points): 31 s on 16 vCPUs (Intel Xeon).", "r²SCAN+rVV10 single point with independent-particle optics, 2 runs (12 atoms, 75 k-points): 22 s (1 k-point for the optics, 29 empty bands) and 3.9 min (70 empty bands, k·p interpolation between the k-points) on 4 vCPUs.", "Together these used 25 vCPU-minutes."]}}